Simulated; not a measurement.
{"formula": "SrBiSbO6", "space_group": "P-31c", "property": "shifts of the vibrations at Γ with pressure", "method": {"name": "harmonic modes at Γ, from force constants by perturbation theory in r²SCAN, in cells with 2% less and more volume, with the shape and atoms relaxed", "program": "The DFT code, with our own scripts for the modes and their slopes", "known_error": "In our tests on 14 insulators without moments, half of 62 measured slopes, all under 10 cm⁻¹ per GPa, were met within 0.4, and nine in ten within 1.1."}, "notes": ["A Grüneisen parameter is −d ln ν/d ln V, and a slope is that times the frequency over the bulk modulus, both at zero pressure and 0 K.", "In our tests, two codes' Grüneisen parameters differed by up to 0.15 for lines above 170 cm⁻¹, and mostly by up to 0.4 for those from 90 to 150, and none under 90 was compared. For a line near 90 cm⁻¹ that pressure softens fast, they were −5.9 and −4.4.", "Polar modes are taken at their transverse frequencies.", "The vibrations are calculated without spin–orbit coupling, which can shift them with such heavy atoms.", "The remaining notes are on the crystal's structure and ground state.", "The gap in r²SCAN is typically 20 to 30% too narrow, by our tests."], "values": {"highest_mode_slope_cm-1_per_GPa": 5.4, "highest_mode_gruneisen_parameter": 0.68, "least_gruneisen_parameter_of_modes_from_50_cm-1": -0.73, "modes": [{"frequency_cm-1": 56, "symmetry": "Eg", "allowed_in": "Raman", "gruneisen_parameter": 3.3, "slope_cm-1_per_GPa": 2.3, "kinetic_energy_and_motion": "Bi 51%, Sb 28%, O 21%"}, {"frequency_cm-1": 78, "symmetry": "A2g", "allowed_in": "neither Raman nor infrared", "gruneisen_parameter": 1.3, "slope_cm-1_per_GPa": 1.3, "kinetic_energy_and_motion": "Bi 70%, O 18%"}, {"frequency_cm-1": 109, "symmetry": "Eu", "allowed_in": "infrared", "gruneisen_parameter": 3.1, "slope_cm-1_per_GPa": 4.2, "kinetic_energy_and_motion": "Sr 99%"}, {"frequency_cm-1": 116, "symmetry": "A2u", "allowed_in": "infrared", "gruneisen_parameter": -0.4, "slope_cm-1_per_GPa": -0.6, "kinetic_energy_and_motion": "Sb 49%, Bi 38%"}, {"frequency_cm-1": 116, "symmetry": "A2g", "allowed_in": "neither Raman nor infrared", "gruneisen_parameter": -0.4, "slope_cm-1_per_GPa": -0.5, "kinetic_energy_and_motion": "Sb 66%, Bi 21%"}, {"frequency_cm-1": 124, "symmetry": "Eu", "allowed_in": "infrared", "gruneisen_parameter": 3.4, "slope_cm-1_per_GPa": 5.2, "kinetic_energy_and_motion": "Sr 83%"}, {"frequency_cm-1": 132, "symmetry": "A2u", "allowed_in": "infrared", "gruneisen_parameter": 0.6, "slope_cm-1_per_GPa": 0.9, "kinetic_energy_and_motion": "Sr 69%, O 19%"}, {"frequency_cm-1": 175, "symmetry": "Eu", "allowed_in": "infrared", "gruneisen_parameter": -0.73, "slope_cm-1_per_GPa": -1.6, "kinetic_energy_and_motion": "O 96%"}, {"frequency_cm-1": 175, "symmetry": "A1u", "allowed_in": "neither Raman nor infrared", "gruneisen_parameter": 1.2, "slope_cm-1_per_GPa": 2.6, "kinetic_energy_and_motion": "Sr 99%"}, {"frequency_cm-1": 193, "symmetry": "Eg", "allowed_in": "Raman", "gruneisen_parameter": 0.1, "slope_cm-1_per_GPa": 0.2, "kinetic_energy_and_motion": "O 92%"}, {"frequency_cm-1": 242, "symmetry": "A2u", "allowed_in": "infrared", "gruneisen_parameter": 1.2, "slope_cm-1_per_GPa": 3.6, "kinetic_energy_and_motion": "O 75%"}, {"frequency_cm-1": 250, "symmetry": "A2g", "allowed_in": "neither Raman nor infrared", "gruneisen_parameter": 0.79, "slope_cm-1_per_GPa": 2.4, "kinetic_energy_and_motion": "O 92%"}, {"frequency_cm-1": 252, "symmetry": "Eu", "allowed_in": "infrared", "gruneisen_parameter": 0.42, "slope_cm-1_per_GPa": 1.3, "kinetic_energy_and_motion": "O 43%, Bi 38%, Sb 18%"}, {"frequency_cm-1": 258, "symmetry": "Eg", "allowed_in": "Raman", "gruneisen_parameter": 0.6, "slope_cm-1_per_GPa": 1.9, "kinetic_energy_and_motion": "Bi 39%, O 37%, Sb 24%"}, {"frequency_cm-1": 270, "symmetry": "A1u", "allowed_in": "neither Raman nor infrared", "gruneisen_parameter": 0.06, "slope_cm-1_per_GPa": 0.2, "kinetic_energy_and_motion": "O 100%"}, {"frequency_cm-1": 283, "symmetry": "Eu", "allowed_in": "infrared", "gruneisen_parameter": 0.17, "slope_cm-1_per_GPa": 0.6, "kinetic_energy_and_motion": "O 55%, Sb 41%"}, {"frequency_cm-1": 287, "symmetry": "A1g", "allowed_in": "Raman", "gruneisen_parameter": 0.42, "slope_cm-1_per_GPa": 1.5, "kinetic_energy_and_motion": "O 100%"}, {"frequency_cm-1": 291, "symmetry": "Eg", "allowed_in": "Raman", "gruneisen_parameter": 0.32, "slope_cm-1_per_GPa": 1.1, "kinetic_energy_and_motion": "O 65%, Sb 34%"}, {"frequency_cm-1": 458, "symmetry": "Eu", "allowed_in": "infrared", "gruneisen_parameter": 0.68, "slope_cm-1_per_GPa": 3.8, "kinetic_energy_and_motion": "O 98%; stretches Bi–O"}, {"frequency_cm-1": 465, "symmetry": "Eg", "allowed_in": "Raman", "gruneisen_parameter": 0.7, "slope_cm-1_per_GPa": 4.0, "kinetic_energy_and_motion": "O 99%; stretches Bi–O"}, {"frequency_cm-1": 482, "symmetry": "Eu", "allowed_in": "infrared", "gruneisen_parameter": 0.87, "slope_cm-1_per_GPa": 5.2, "kinetic_energy_and_motion": "O 89%; stretches Sb–O and Bi–O"}, {"frequency_cm-1": 491, "symmetry": "Eg", "allowed_in": "Raman", "gruneisen_parameter": 0.83, "slope_cm-1_per_GPa": 5.0, "kinetic_energy_and_motion": "O 90%; stretches Bi–O and Sb–O"}, {"frequency_cm-1": 515, "symmetry": "Eu", "allowed_in": "infrared", "gruneisen_parameter": 0.85, "slope_cm-1_per_GPa": 5.4, "kinetic_energy_and_motion": "O 100%"}, {"frequency_cm-1": 519, "symmetry": "Eg", "allowed_in": "Raman", "gruneisen_parameter": 0.94, "slope_cm-1_per_GPa": 6.0, "kinetic_energy_and_motion": "O 100%; stretches Sb–O"}, {"frequency_cm-1": 519, "symmetry": "A2u", "allowed_in": "infrared", "gruneisen_parameter": 0.64, "slope_cm-1_per_GPa": 4.1, "kinetic_energy_and_motion": "O 86%; stretches Bi–O"}, {"frequency_cm-1": 544, "symmetry": "A2g", "allowed_in": "neither Raman nor infrared", "gruneisen_parameter": 0.67, "slope_cm-1_per_GPa": 4.5, "kinetic_energy_and_motion": "O 96%; stretches Bi–O"}, {"frequency_cm-1": 569, "symmetry": "A2u", "allowed_in": "infrared", "gruneisen_parameter": 0.72, "slope_cm-1_per_GPa": 5.1, "kinetic_energy_and_motion": "O 89%; stretches Sb–O"}, {"frequency_cm-1": 586, "symmetry": "A1g", "allowed_in": "Raman", "gruneisen_parameter": 0.69, "slope_cm-1_per_GPa": 5.0, "kinetic_energy_and_motion": "O 100%; stretches Bi–O"}, {"frequency_cm-1": 589, "symmetry": "A1u", "allowed_in": "neither Raman nor infrared", "gruneisen_parameter": 0.7, "slope_cm-1_per_GPa": 5.1, "kinetic_energy_and_motion": "O 99%; stretches Bi–O"}, {"frequency_cm-1": 615, "symmetry": "Eu", "allowed_in": "infrared", "gruneisen_parameter": 0.78, "slope_cm-1_per_GPa": 5.9, "kinetic_energy_and_motion": "O 96%; stretches Sb–O"}, {"frequency_cm-1": 619, "symmetry": "Eg", "allowed_in": "Raman", "gruneisen_parameter": 0.8, "slope_cm-1_per_GPa": 6.1, "kinetic_energy_and_motion": "O 96%; stretches Sb–O"}, {"frequency_cm-1": 632, "symmetry": "A2g", "allowed_in": "neither Raman nor infrared", "gruneisen_parameter": 0.73, "slope_cm-1_per_GPa": 5.7, "kinetic_energy_and_motion": "O 82%; stretches Sb–O"}, {"frequency_cm-1": 642, "symmetry": "A1g", "allowed_in": "Raman", "gruneisen_parameter": 0.68, "slope_cm-1_per_GPa": 5.4, "kinetic_energy_and_motion": "O 100%; stretches Sb–O"}, {"frequency_cm-1": 644, "symmetry": "A1u", "allowed_in": "neither Raman nor infrared", "gruneisen_parameter": 0.68, "slope_cm-1_per_GPa": 5.4, "kinetic_energy_and_motion": "O 99%; stretches Sb–O"}], "bulk_modulus_GPa": 81, "percent_change_of_axes_for_1_percent_of_volume": {"a": 0.15, "c": 0.71}}, "structure": {"cell": {"a": 5.435, "c": 10.744}, "sites": [["Sr", "2b", 0, 0, 0], ["Bi", "2c", "1/3", "2/3", 0.25], ["Sb", "2d", "2/3", "1/3", 0.25], ["O", "12i", 0.0151, 0.3814, 0.6445]], "relaxed_in": "r²SCAN", "starting_structure": "a calculated one from the Alexandria database"}, "ground_state": {"method": "r²SCAN", "program": "dft", "energy_above_hull_meV_per_atom": 14, "magnetic_order": "none"}, "notes_on_the_results": {"notes": ["A separate calculation of its harmonic spectrum, by frozen waves, found no imaginary mode at its own wavevectors."]}, "run_times": {"this_property": ["r²SCAN relaxation in a fixed cell, 5 runs (18 atoms, 196 k-points): from 10 s (1 step) to 18 s (3 steps) on 16 vCPUs (AMD EPYC), summing to 66 s.", "r²SCAN DFPT Γ-point phonons with their ground state, 3 runs (18 atoms, 75 k-points): 26 to 41 s each on 16 vCPUs, summing to 1.7 min.", "Together these used 44 vCPU-minutes."]}}